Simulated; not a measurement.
{"formula": "NaTeF5", "space_group": "Pnma", "property": "electronic permittivity and Born charges", "method": {"name": "HSE06 perturbation theory, with the ions held, on the structure from r²SCAN", "program": "dft", "known_error": "In our tests of HSE06 on 19 crystals without moments, the electronic permittivity was typically 2% from the measured one, and at worst 35% too low."}, "notes": ["The indices and the reflectance, at normal incidence, hold well below the gap and above the vibrations, and the polarisability is by Clausius and Mossotti's relation. A single permittivity is a mean over directions, and the single index and the reflectance follow from the mean electronic permittivity. The principal indices are listed lowest first, and the birefringence is their spread.", "Tensors have x along a and y in the plane of a and b, and a Born tensor is that of the atom at its site's listed position, with a row for each direction of the field. An element's sites are numbered in the structure's order.", "The structure's stability wasn't tested in HSE06.", "The values leave out spin–orbit coupling.", "The remaining notes are on the crystal's structure and ground state.", "The gap of a halide in r²SCAN is typically 25 to 35% too narrow, by our tests.", "With spin–orbit coupling a gap in r²SCAN is usually too narrow, so it needn't be nearer the real one than the gap without."], "structure": {"cell": {"a": 10.177, "b": 5.88, "c": 7.123}, "sites": [["Na", "4c", 0.0022, 0.25, 0.1802], ["Te", "4c", 0.2355, 0.25, 0.6502], ["F", "4c", 0.1928, 0.25, 0.39], ["F", "8d", 0.0991, 0.0167, 0.645], ["F", "8d", 0.1351, 0.5236, 0.0486]], "relaxed_in": "r²SCAN", "starting_structure": "a measured one from the Crystallography Open Database"}, "values": {"electronic_permittivity": 2.1, "refractive_index": 1.45, "principal_refractive_indices": [1.414, 1.459, 1.478], "birefringence": 0.064, "reflectance_below_the_gap": 0.034, "electronic_polarisability_Å3_per_formula_unit": 6.84, "electronic_permittivity_tensor": [[2.13, 0, 0], [0, 2.19, 0], [0, 0, 2.0]], "born_charges_e": [{"site": "Na", "mean": 1.19, "tensor": [[1.3, 0, -0.05], [0, 1.19, 0], [0.08, 0, 1.09]]}, {"site": "Te", "mean": 3.86, "tensor": [[4.03, 0, -0.3], [0, 4.37, 0], [-0.52, 0, 3.17]]}, {"site": "F1", "mean": -0.88, "tensor": [[-0.63, 0, -0.19], [0, -0.66, 0], [-0.21, 0, -1.34]]}, {"site": "F2", "mean": -1.0, "tensor": [[-1.2, -0.66, -0.1], [-0.76, -1.23, -0.05], [0.1, 0.12, -0.58]]}, {"site": "F3", "mean": -1.09, "tensor": [[-1.15, -0.57, -0.35], [-0.64, -1.23, -0.46], [-0.25, -0.28, -0.88]]}]}, "ground_state": {"method": "r²SCAN", "program": "dft", "energy_above_hull_meV_per_atom": 0, "magnetic_order": "none"}, "run_times": {"this_property": ["HSE06 single point (28 atoms, 8 k-points): 20 s on 16 vCPUs (Intel Xeon).", "HSE06 DFPT permittivity and Born charges with their ground state (28 atoms, 8 k-points, further k-points of its own for the field's response): 1.9 min on 16 vCPUs (Intel Xeon).", "Together these used 36 vCPU-minutes."]}}